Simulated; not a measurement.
{"formula": "Er2O2Se", "space_group": "P-3m1", "property": "surface energy and band edges", "of": {"face": "(0 0 0 1)", "termination": "O, with Er at 0.56 Å beneath it as cut"}, "method": {"name": "r²SCAN on a slab, with HSE06 for the band edges that are marked so", "program": "our DFT code", "known_error": "In our tests on ten faces, ionisation energies were on average 0.4 eV off in HSE06 and 0.8 in r²SCAN, and up to 1.1 and 1.7 too low (MgO), and seven faces' affinities 0.3 and 0.4 eV off on average, and up to 0.9 and 1.2; the surface energy is untested."}, "notes": ["The cut breaks 16.2 Er–O (2.24 Å) bonds per nm², for the two new faces together.", "The band edges leave out the 4f levels of Er, which may really lie in the gap and set the ionisation energy or the affinity.", "The slab is bare and stoichiometric. A learned potential (PET-OMat) chose its cut and starting positions, from which r²SCAN relaxed it, with its middle held. A reconstruction may have been missed.", "The remaining notes are on the crystal's structure and ground state.", "Er is calculated as trivalent, with its 4f electrons held in the core, so their moment and levels are left out. Its PAW file is pslibrary's, regenerated with an added f projector that was set by agreement with VASP.", "The gap in r²SCAN is usually too narrow, but the 4f levels that are left out, above all Pr's and Tb's, can really lie inside a wide gap, and make the real one narrower still."], "structure": {"cell": {"a": 3.779, "c": 6.724}, "sites": [["Er", "2d", "1/3", "2/3", 0.2918], ["O", "2d", "1/3", "2/3", 0.6253], ["Se", "1a", 0, 0, 0]], "relaxed_in": "r²SCAN", "starting_structure": "a measured one from the Crystallography Open Database", "slab": {"atoms": 15, "thickness_A": 20.2, "surface_cell": {"a": 3.78, "b": 3.78, "gamma": 120.0}}}, "values": {"surface_energy_J_per_m2": 1.2, "ionisation_energy_eV": 4.74, "electron_affinity_eV": 2.18, "ionisation_energy_hse06_eV": 5.02, "electron_affinity_hse06_eV": 1.88, "gap_at_face_eV": 2.55, "tensile_surface_stress_averaged_over_directions_N_per_m": 4.6, "outer_atoms_move_out_from_slab_middle_A": {"O": 0.01}}, "ground_state": {"method": "r²SCAN", "program": "our DFT code", "energy_above_hull_meV_per_atom": 0, "magnetic_order_without_4f_moments": "none"}, "notes_on_the_results": {"notes": ["The remaining notes are on the crystal's structure and ground state.", "An estimate puts this formula's other structure higher. It rests on a stored DFT result in VASP's r²SCAN, shifted by a fit to the scale of our DFT code's r²SCAN. Only the shift depends on a structure that a learned potential relaxed."]}, "run_times": {"this_property": ["The learned potential PET-OMat, first guess at the structure, which DFT may not use (5 atoms): 12 s on 4 vCPUs (AMD EPYC).", "The learned potential PET-OMat, screening and relaxations of candidate slabs, 3 runs (at most 128 atoms): from 22 s (1 face) to 2.9 min (13 faces) on 16 vCPUs, summing to 3.9 min.", "Our DFT code, r²SCAN relaxation in a fixed cell, 4 runs (cell with vacuum): from 16 s (25 atoms, 15 k-points, 4 steps) to 58 s (70 atoms, 9 k-points, 8 steps) on 16 vCPUs (AMD EPYC), summing to 2.5 min.", "Our DFT code, r²SCAN relaxation in a fixed cell, 2 runs (25 k-points, cell with vacuum): 12 s (15 atoms, 2 steps) and 15 s (10 atoms, 5 steps) on 4 vCPUs (AMD EPYC).", "Our DFT code, r²SCAN single point, 8 runs: from 5 s (5 atoms, 144 k-points) to 36 s (25 atoms, 18 k-points, cell with vacuum) on 4 vCPUs (AMD EPYC), summing to 1.8 min.", "Our DFT code, r²SCAN single point, 4 runs (cell with vacuum): from 15 s (50 atoms, 4 k-points) to 39 s (70 atoms, 9 k-points) on 16 vCPUs (AMD EPYC), summing to 1.8 min.", "Our DFT code, r²SCAN single point with band energies, 2 runs (cell with vacuum): 51 s (35 atoms, 18 k-points, bands at 32 k-points) and 64 s (70 atoms, 9 k-points, bands at 20 k-points) on 16 vCPUs (AMD EPYC).", "Our DFT code, r²SCAN single point with band energies, 3 runs: from 6 s (5 atoms, 144 k-points, bands at 1 k-point) to 16 s (15 atoms, 36 k-points, bands at 16 k-points, cell with vacuum) on 4 vCPUs (AMD EPYC), summing to 29 s.", "Our DFT code, HSE06 single point, 4 runs: from 12 s (5 atoms, 144 k-points) to 22 min (50 atoms, 4 k-points, cell with vacuum) on 16 vCPUs (AMD EPYC), summing to 28 min.", "Together these used 10 vCPU-hours.", "These runs were for 3 cuts of its faces together."]}}